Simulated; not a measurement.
{"material": "amorphous Fe₆₈Si₁₆Zr₁₆", "nominal_atomic_percent": {"Fe": 68.0, "Si": 16.0, "Zr": 16.0}, "how_its_cells_were_made": "The learned potential PET-OMat-S 1.0 cooled 4 melts of about 100 atoms (starting temperature 1800 to 2000 K) at 20 to 22 K/ps, with its pressure corrected to DFT's, to 45% of their starting temperature, and then to 300 K in a few ps. VASP, in r²SCAN at one k-point, with collinear spin from a ferromagnetic start, then relaxed each glass's atoms and volume at 0 K. So fast a quench leaves more disorder than a real glass has, and the composition may really crystallise or unmix.", "cell": "Number 1 of 4. One cell's values scatter about the glass's.", "atoms_in_the_cell": {"Fe": 68, "Si": 16, "Zr": 16}, "structure": {"method": "A learned potential's quench, relaxed in r²SCAN by VASP.", "cubic_cell_side_angstrom": 11.101, "positions_angstrom": {"Fe": [[7.86, 2.73, 9.39], [9.41, 1.03, 4.28], [6.36, 11.03, 3.5], [4.82, 0.05, 7.55], [4.71, 8.74, 6.98], [4.06, 6.69, 5.9], [1.42, 9.33, 10.43], [1.68, 3.58, 4.67], [5.58, 2.13, 2.67], [10.1, 8.55, 9.39], [10.81, 6.24, 9.24], [6.96, 4.12, 7.51], [1.03, 10.83, 5.61], [1.18, 10.07, 1.59], [3.51, 7.78, 9.12], [5.38, 6.69, 3.53], [9.9, 2.84, 1.55], [9.07, 7.97, 2.03], [8.82, 6.65, 10.81], [3.2, 5.18, 3.46], [9.1, 4.76, 8.68], [9.37, 5.49, 2.14], [2.78, 9.79, 7.86], [6.37, 0.74, 9.83], [7.97, 1.57, 2.5], [5.55, 4.88, 5.25], [2.01, 9.53, 3.8], [2.38, 0.9, 0.39], [6.76, 9.86, 8.19], [8.58, 0.88, 0.22], [1.51, 2.38, 9.34], [7.32, 8.33, 3.65], [4.98, 9.02, 4.4], [0.08, 1.28, 7.86], [0.79, 4.21, 2.58], [1.01, 2.95, 0.6], [2.33, 6.07, 7.83], [4.14, 3.04, 4.42], [6.87, 2.61, 0.49], [10.26, 2.84, 9.84], [2.04, 8.27, 6.08], [7.13, 6.53, 1.67], [3.24, 4.44, 6.21], [9.37, 6.99, 4.21], [5.11, 0.98, 5.28], [4.94, 2.92, 6.96], [5.55, 7.16, 11.05], [0.04, 0.73, 10.86], [9.11, 2.51, 7.08], [8.66, 5.14, 6.3], [6.78, 5.37, 9.85], [7.57, 3.93, 2.35], [9.98, 9.79, 0.49], [8.92, 9.04, 7.38], [5.42, 3.34, 9.56], [3.89, 1.49, 9.21], [3.2, 3.3, 10.79], [10.94, 5.13, 0.41], [0.25, 9.94, 7.72], [1.54, 5.91, 5.25], [3.1, 2.92, 2.18], [1.74, 6.92, 10.57], [5.88, 8.95, 1.88], [8.21, 10.21, 2.28], [8.15, 6.97, 8.53], [4.97, 5.56, 7.89], [1.44, 4.68, 9.84], [3.85, 5.6, 10.16]], "Si": [[0.05, 1.99, 5.59], [6.4, 0.15, 1.09], [4.63, 1.69, 0.44], [3.23, 3.83, 8.47], [7.54, 5.54, 4.03], [9.85, 11.07, 6.32], [5.88, 7.73, 8.8], [10.87, 7.65, 0.39], [3.42, 10.38, 5.56], [8.56, 4.31, 0.08], [6.77, 1.49, 7.53], [10.1, 0.46, 2.0], [3.1, 7.5, 4.02], [1.81, 0.19, 9.23], [2.35, 5.14, 1.04], [1.23, 8.01, 8.45]], "Zr": [[3.43, 7.77, 1.36], [7.17, 2.67, 4.94], [0.43, 4.09, 7.33], [5.12, 4.62, 1.38], [9.0, 0.2, 8.88], [7.52, 9.11, 10.73], [6.88, 7.2, 6.17], [1.15, 1.38, 3.18], [7.32, 10.44, 5.69], [10.03, 4.12, 4.33], [4.34, 10.08, 10.43], [10.37, 9.54, 4.0], [0.7, 6.93, 2.83], [3.86, 10.95, 2.54], [2.59, 1.65, 6.69], [10.55, 7.09, 6.6]]}}, "density": {"method": "The volume that VASP's r²SCAN gave after the learned potential's quench.", "known_error": "Against 31 measured amorphous metals it was 3% high on average, and its root-mean-square error in a change was 9%.", "g_per_cm3": 6.93}}